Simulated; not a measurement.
{"formula": "PtCuAu2", "space_group": "P4mm", "property": "relaxed structure and formation energy", "method": {"name": "r²SCAN", "program": "dft", "known_error": "On alloys and other crystals with few anions or none in our tests, it missed measured formation enthalpies by 0.05 eV per atom and volumes by 1.5% on average. Its competing phases and elements may have used any of our builds. Put on one zero, their energies agreed within 0.13 meV per atom in nine of ten, but about one magnetic run in fifty ended in another state."}, "notes": ["A learned potential took the relaxation's first steps, and DFT finished it. No distortion of lower symmetry was looked for, except any that an order of spins or orbitals brings, so the crystal may be unstable against one.", "The values with spin–orbit coupling rest on a further run, with no atom moved. All the others leave it out.", "The hull is built from a list of measured and predicted phases of these elements, in the same method. Most of those were relaxed by a learned potential and then loosely by DFT, which in a few left the potential's cell as it was.", "In our tests the cohesive energies of 22 transition metals missed by 0.4 eV per atom on average, and a compound carries its elements' errors in proportion.", "The states at the Fermi level are averaged over about 0.1 eV.", "A label such as Au1 counts that element's sites, in the structure's order.", "The formation energy is relative to fcc Pt, fcc Cu and fcc Au.", "Our list of phases has no other structure of this formula, so none was compared."], "structure": {"cell": {"a": 2.856, "c": 7.566}, "sites": [["Pt", "1a", 0, 0, 0], ["Cu", "1b", 0.5, 0.5, 0.2164], ["Au", "1a", 0, 0, 0.4488], ["Au", "1b", 0.5, 0.5, 0.7312]], "relaxed_in": "r²SCAN", "before_relaxation": {"source": "a calculated one from the Alexandria database", "space_group": "P4mm", "cell": {"a": 2.876, "c": 7.722}, "sites": [["Pt", "1a", 0, 0, 0], ["Cu", "1b", 0.5, 0.5, 0.2171], ["Au", "1a", 0, 0, 0.4514], ["Au", "1b", 0.5, 0.5, 0.7328]]}}, "values": {"formation_energy_eV_per_atom": -0.059, "energy_above_hull_meV_per_atom": 33, "cohesive_energy_eV_per_atom": 4.16, "band_gap_eV": 0.0, "states_at_fermi_level_per_eV_per_atom": 0.34, "unenhanced_sommerfeld_coefficient_mJ_per_K2_per_mol_of_atoms": 0.8, "density_g_per_cm3": 17.56, "volume_Å3_per_atom": 15.43, "magnetic_order": "none", "formation_energy_with_spin_orbit_eV_per_atom": -0.056, "band_gap_with_spin_orbit_eV": 0.0, "states_at_fermi_level_with_spin_orbit_per_eV_per_atom": 0.37, "dimensions_of_bonding": 3, "is_polar": true, "nearest_neighbours_Å": {"Pt–Cu": 2.6, "Cu–Au": 2.68, "Au–Au": 2.86}, "neighbours": {"Pt": "4 Cu at 2.60 Å, 4 Pt at 2.86 Å and 4 Au at 2.87 Å [cuboctahedron]", "Cu": "4 Pt at 2.60 Å, 4 Au at 2.68 Å and 4 Cu at 2.86 Å [cuboctahedron]", "Au1": "4 Cu at 2.68 Å and 8 Au (4 at 2.86 and 4 at 2.94 Å) [cuboctahedron]", "Au2": "8 Au (4 at 2.86 and 4 at 2.94 Å) and 4 Pt at 2.87 Å [cuboctahedron]"}, "lowest_mixture_of_other_formulas": [{"formula": "PtCu", "space_group": "R-3m", "share_of_atoms": 0.5, "formation_energy_eV_per_atom": -0.184, "structure_is_from": "the Materials Project"}, {"formula": "Au", "share_of_atoms": 0.5}], "energy_above_that_mixture_meV_per_atom": 33}, "notes_on_the_results": {"notes": ["No lower state came from starting with parallel or opposed spins."]}, "run_times": {"relaxation_and_ground_state": ["The learned potential PET-MAD, first guess at the structure, which DFT may not use (4 atoms): 14 s on 4 vCPUs (AMD EPYC).", "r²SCAN single point, 10 runs: from 8 s (4 atoms, 128 k-points, spin-polarised) to 30 s (8 atoms, 288 k-points, spin-polarised, light settings) on 4 vCPUs (AMD EPYC), summing to 2.3 min.", "r²SCAN relaxation (4 atoms, 588 k-points, 6 steps): 11 s on 4 vCPUs (AMD EPYC).", "r²SCAN relaxation (4 atoms, 3,468 k-points, 6 steps): 15 s on 16 vCPUs (AMD EPYC).", "r²SCAN single point with band energies (4 atoms, 726 k-points, bands at 288 k-points): 21 s on 4 vCPUs (AMD EPYC).", "r²SCAN single point with density of states (4 atoms, 2,250 k-points): 24 s on 4 vCPUs (AMD EPYC).", "r²SCAN+SOC single point with density of states (4 atoms, 2,250 k-points): 20 s on 16 vCPUs (AMD EPYC).", "Together these used 23 vCPU-minutes."]}}